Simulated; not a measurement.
{"formula": "TbN", "space_group": "Fm-3m", "property": "the thermal expansion, the Grüneisen parameter, and the volume and bulk modulus when warm", "method": {"name": "quasi-harmonic phonons, starting from the crystal as relaxed in r²SCAN", "program": "The DFT code; the learned potential PET-OMat", "settings": {"functional": "r2SCAN", "axes": false}, "run_in": "r²SCAN", "by_quantity": ["bulk modulus: r²SCAN, Reuss's bound at 300 K", "Grüneisen parameter, linear thermal expansion: r²SCAN, quasi-harmonic to first order, at 300 K", "heat capacity: r²SCAN, quasi-harmonic to first order, at constant pressure, with the electrons' part, if any, at 300 K", "mean linear thermal expansion: r²SCAN, quasi-harmonic to first order"], "in_general": "Phonons at a few wavevectors are calculated with the crystal pulled and pushed, after relaxing it in the chosen functional. Grüneisen's relation gives the expansion, at the volume of 0 K. Further anharmonicity and magnetic disorder are left out. For 50 simple crystals at 300 K, PBEsol and r²SCAN were typically 5–10% off measurement, and one time in ten a quarter off (Adachi, 2009; Corruccini and Gniewek, 1961; others). The DFT code gives the forces and stresses. Our own scripts take the compliance and the phonons by finite differences, and sum over the modes. Learned potentials, on structures that they relaxed, usually guide the choice of wavevectors and swelling.", "caveats": ["Learned potentials only chose its wavevectors and screened its stability.", "This first-order formula was chosen here over the full quasi-harmonic one because it matched measured expansions better, and this crystal may have been among those compared.", "Our PAW files hold the 4f electrons of Tb in the core, as those of a trivalent ion, so its 4f moments and levels are left out unless a method treats that shell by name."]}, "notes": ["Thermal expansion, quasi-harmonic to first order, in the DFT code with r²SCAN. The phonons are frozen waves at 3 special wavevectors, in supercells of up to 8 atoms, with the crystal pulled and pushed by up to 0.8%. The wavevectors were chosen by the learned potential PET-OMat, which gives 10.4 × 10⁻⁶/K for the mean coefficient, on a structure that the potential relaxed and DFT didn't. In our tests such a set typically missed a denser one's mean coefficient by 1%, and one time in ten by 4%."], "structure": {"cell": {"a": 4.926}, "sites": [["Tb", "4a", 0, 0, 0], ["N", "4b", 0.5, 0.5, 0.5]], "relaxed_in": "r²SCAN", "starting_structure": "a measured one from the Crystallography Open Database"}, "values": {"mean_linear_thermal_expansion_at_300_K_by_r²SCAN_in_10⁻⁶/K": 8.8, "mean_linear_thermal_expansion_from_300_to_1000_K_by_r²SCAN_in_10⁻⁶/K": 9.6, "mean_Grüneisen_parameter_at_300_K_by_r²SCAN": 1.89, "thermal_pressure_coefficient_at_300_K_by_r²SCAN_in_MPa/K": 4.46, "Reuss_bulk_modulus_at_300_K_by_r²SCAN_in_GPa": "165.6 (and 171.7 at 0 K without vibrations)", "heat_capacity_at_constant_pressure_at_300_K_by_r²SCAN_in_J/(K·mol_of_atoms)": 21.6, "volume_at_300_K_with_vibrations_by_r²SCAN_in_Å³_per_atom": "15.1 (and 14.94 without them)", "mean_linear_thermal_expansion_at_300_K_in_the_full_quasi-harmonic_approximation_by_r²SCAN_in_10⁻⁶/K": 9.2, "share_of_the_positive_part_of_the_expansion_at_300_K_that_modes_with_a_negative_Grüneisen_parameter_cancel_by_r²SCAN_in_%": 0}, "notes_on_the_results": {"notes": ["At 300 K the mean linear coefficient is 8.8 × 10⁻⁶/K. The mean coefficient is 5.0 at 100 K, 7.7 at 200 K, 9.3 at 400 K, 9.5 at 500 K, 9.8 at 700 K, 9.9 at 1000 K and 9.9 at 1300 K, and averages 9.6 from 300 to 1000 K. The modes and the stiffness are kept as at 0 K, so a real crystal's coefficient usually rises further when hot.", "At 300 K the coefficient is the mean Grüneisen parameter, 1.89, times the heat capacity, 2.35 J/(K cm³), over three times the bulk modulus, 168.6 GPa by Reuss's bound, all at the volume that zero-point motion gives at 0 K. The first two multiply to the thermal pressure coefficient, by which the pressure rises at fixed volume: 4.46 MPa/K. The full quasi-harmonic approximation, which lets the crystal soften as it swells and here, as a simplification, takes each frequency as a straight line in the strain, gives 9.2 × 10⁻⁶/K, and in insulators tends to overshoot.", "The lower half of the modes, at 134 cm⁻¹ on average and with 99% of their kinetic energy on Tb, have a Grüneisen parameter of 2.10, and add 5.5 × 10⁻⁶/K to the mean coefficient. For the upper half (396 cm⁻¹, 99% on N) those are 1.63 and 3.3. In our test, a finer set of wavevectors typically moved such a parameter by under 0.1, but by up to 0.4, and a frequency by up to 6%. No mode at these wavevectors has a negative Grüneisen parameter.", "Zero-point motion changes the static crystal's volume by +0.50%, and warming to 300 K by a further +0.52%, which makes 15.10 Å³ per atom. That takes the bulk modulus from the static crystal's 171.7 GPa to 165.6. The heat capacity at 300 K is 21.3 J/(K·mol of atoms) at constant volume, and 21.6 at constant pressure.", "The calculated modes' frequencies follow, in cm⁻¹ at the volume of 0 K, with each one's Grüneisen parameter under an even pressure in brackets. At q = (1/2, 0, 0), which stands for 25.0% of the zone: 2 × 90 (1.82), 147 (2.37), 2 × 252 (2.42), 523 (1.06). At q = (1/2, 1/2, 0), which stands for 50.0% of the zone: 98 (2.91), 128 (2.01), 190 (1.36), 349 (1.64), 379 (1.78), 534 (1.17). At W, which stands for 25.0% of the zone: 151 (1.50), 2 × 152 (2.53), 2 × 385 (1.19), 438 (1.44). Here q is in the reciprocal axes of the conventional cell.", "In DFT the crystal is stable at the wavevectors that were calculated, near the volume that zero-point motion gives it, and hasn't been tested elsewhere. It is stable throughout the zone in the learned potential PET-OMat, on a structure that the potential relaxed and DFT didn't. Left out are defects, melting and other changes of phase, and any anharmonicity beyond the modes' shift with strain."], "on_the_method": {"caveats": ["The wavevectors were chosen by the learned potential PET-OMat, which gives 10.4 × 10⁻⁶/K for the mean coefficient, on a structure that the potential relaxed and DFT didn't. In our tests such a set typically missed a denser one's mean coefficient by 1%, and one time in ten by 4%.", "For the upper half (396 cm⁻¹, 99% on N) those are 1.63 and 3.3. In our test, a finer set of wavevectors typically moved such a parameter by under 0.1, but by up to 0.4, and a frequency by up to 6%."]}}, "run_times": {"this_calculation": ["The learned potential PET-OMat, relaxation, and quasi-harmonic phonons in supercells (2-atom unit cell): 18 s on 4 vCPUs (Intel Xeon).", "r²SCAN single point, 6 runs (2 atoms, 12×12×12 k-mesh): 4 to 10 s each on 4 vCPUs, summing to 42 s.", "r²SCAN single point, 6 runs (8 atoms): from 9 s (432 k-points) to 40 s (420 k-points) on 16 vCPUs, summing to 91 s.", "Together these used 28 vCPU-minutes."]}}